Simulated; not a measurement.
{"material": "ZrO2 with Pb on 9.38% of the cation sites and compensating vacancies on 4.69% of the O sites, stress-free", "series": ["ZrO2 with 3 X on cation sites and 3 anion vacancies, in a cell of 32 formula units, stress-free: the element X changes", "Fluorite oxides with 3 Pb on cation sites and 3 anion vacancies, in a cell of 32 formula units, stress-free: the host changes", "ZrO2 with n Pb on cation sites and n anion vacancies, in a cell of 32 formula units, stress-free: the number n changes"], "method": "Plane-wave PAW DFT in our DFT code, with static nuclei, in a neutral periodic cell of 32 formula units, Zr29Pb3O61. Structures were searched with the learned potential PET-MAD, which also proposed the steps, and relaxed on r²SCAN+rVV10's forces at the k-point (¼, ¼, ¼). Values in r²SCAN, PBEsol and LDA are each relaxed again in that functional, on its own lattice, and HSE06's are single points on the r²SCAN+rVV10 structures. Energies, gaps and charges are taken on four k-points that include Γ, after a search for lower electronic states, which also tries spin in the main method, and in the others if the gap is narrow. A gap is between the last filled and the first empty level there, a defect's included. The smooth cutoff is centred at 570 eV, or 510 eV in HSE06. The cell's edges are free and its angles held. The polar phase's long axis is a, its polar and spacer layers alternate along b, and its polar axis is c. Space groups are those of the pure oxides. The starting state was tested for a plateau by relaxing its atoms further, towards 0.001 eV/Å, and then its cell if they moved, and any fall of over 0.5 meV per formula unit was kept. The reversed states and any minimum on a route weren't tested so. The cations are in one fixed quasi-random arrangement. Coordinations are Hoppe's effective ones, with their weighted bond lengths. The dopants' and vacancies' sites aren't searched again in the reversed state, so it can differ in energy. Uniform reversal is a climbing elastic band on which the rows of anions along c are held in step, as is the ions' net shift along a and b. The atoms are otherwise free. A barrier is its top over the starting state. That top wasn't tested for a second unstable direction, so a lower way may lie beside it. The polarisation is half the charge that a reversal moves along c, by Berry phases. Those phases, and the images' and the reversed state's energies, are at (¼, ¼, ¼). The steepest slope is the field along c at which the band's own path would run downhill throughout. Nothing is relaxed in a field, so it only estimates the intrinsic coercive field. Real films switch by nuclei and moving walls, at lower fields. The free path holds no atoms, and its barrier depends on the cell's size. It was searched with PET-MAD, on which its way between the saddles rests. The other methods have only the saddle that is highest in the main one.", "known_errors": ["The checks against measurements give mean differences, for r²SCAN+rVV10 unless another method is named. Our marks were set beforehand. A value's is in brackets, and changes between compositions or stresses have to be within 50% of their size, with 80% going the right way.", "The polarisation by the tetragonal route, against spontaneous ones inferred from Y-doped HfO2 films: 12% off on 3 values (mark 20%). This met our marks.", "That polarisation, against √3 times the remanent one of (111) HfO2 films with Ce, Y or Zr: 2.1 times as large on 5 values (mark 20%); the changes are 46% off; 2 of 2 go the right way. This missed our marks. A remanent value counts only the part of a film that is polar and switches.", "The steepest slope of a uniform reversal's energy against its polarisation, on the route where it's least, against the coercive fields along c of (111) HfO2 films with Ce, Y or Zr: 7.7 times as large on 5 values (mark 50%). This missed our marks. Films switch by nuclei and moving walls.", "Barriers have no measured values. Other dopants weren't checked, nor the effects of vacancies or strain.", "VASP's r²SCAN+rVV10 differs by 4% on 22 barriers (of 74 meV per formula unit on average).", "In undoped crystals, on 24 barriers (of 106 meV per formula unit on average), the differences from the RPA are 5% for r²SCAN+rVV10, 7% for r²SCAN, 5% for PBEsol, 9% for LDA and 12% for HSE06.", "The free path is searched twice, the second time harder, and the lower sound one is kept. ", "Our DFT code warns that the Berry phases' mesh is coarse, but 2×2×4 k-points changed 15 polarisations by 0.3% at most.", "Another quasi-random arrangement of the dopants changed 48 uniform barriers by 11% on average, and 37 meV per formula unit at most."], "doubts": ["Some of these results are doubtful; see the notes after them."], "starting_state": {"r²SCAN+rVV10": {"a_b_c_A": [5.319, 5.052, 5.146], "volume_per_cation_site_A3": 34.57, "by_element": {"Pb": {"coordination": 5.7, "bond_A": 2.427, "bader_charge_e": 1.36}, "Zr": {"coordination": 6.4, "bond_A": 2.134, "bader_charge_e": 2.67}, "O": {"coordination": 3.2, "bond_A": 2.14, "bader_charge_e": -1.34}}, "mean_anion_shifts_from_fluorite_A": {"tetragonal_along_a": 0.365, "polar_along_c": 0.276, "antipolar_along_c": 0.283}}, "gap_eV": {"r²SCAN+rVV10": 3.19, "HSE06": 3.95}}, "uniform_reversal": {"by the tetragonal structure": {"motion": "The threefold oxygens go back through their fluorite sites, and the same layers end polar.", "no_band_to_a_reversed_state": "In r²SCAN+rVV10 the reversed state relaxed to a structure nearer to the tetragonal phase. It ended 0.38 Å rms from the pure tetragonal phase, with 7 atoms over 0.7 Å from its sites, and 31% of the way to the polar phase."}, "with the layers changing roles": {"motion": "The spacer layers turn polar as the polar ones turn into spacers. Halfway is the Pbcn structure, or the tetragonal one where the antipolar shift vanishes.", "barrier_meV_per_formula_unit": {"r²SCAN+rVV10": 49.5, "r²SCAN": 46.1, "HSE06": 41.8}, "polarisation_uC_per_cm2": {"r²SCAN+rVV10": 39.3, "r²SCAN": 37.2}, "steepest_slope_as_a_field_there_and_back_MV_per_cm": {"r²SCAN+rVV10": [5.8, 0.5], "r²SCAN": [5.3, 0.8]}, "reversed_state's_energy_meV_per_formula_unit": {"r²SCAN+rVV10": 49.1, "r²SCAN": 45.2}, "antipolar_shift_near_halfway_A": {"r²SCAN+rVV10": 0.06, "r²SCAN": 0.06}, "r²SCAN+rVV10": {"anions'_mean_travel_against_the_cations_A": 0.454, "effective_charge_of_an_anion_over_that_travel_e": -1.96, "images": {"charge_switched_uC_per_cm2": [0.0, -0.3, 0.8, 0.6, 2.8, 6.4, 11.7, 20.0, 31.0, 44.4, 60.2, 72.7, 78.6], "energy_meV_per_formula_unit": [0.0, 0.0, 0.1, 0.1, 1.0, 4.4, 11.1, 19.5, 23.8, 27.6, 41.1, 49.5, 49.1], "largest_force_left_eV_per_A": 0.04}}, "top": {"r²SCAN+rVV10": {"a_b_c_A": [5.256, 5.145, 5.153], "volume_per_cation_site_A3": 34.83, "by_element": {"Pb": {"coordination": 5.7, "bond_A": 2.417, "bader_charge_e": 1.38}, "Zr": {"coordination": 6.3, "bond_A": 2.133, "bader_charge_e": 2.68}, "O": {"coordination": 3.2, "bond_A": 2.142, "bader_charge_e": -1.34}}, "mean_anion_shifts_from_fluorite_A": {"tetragonal_along_a": 0.296, "polar_along_c": -0.141, "antipolar_along_c": 0.191}}, "gap_eV": {"r²SCAN+rVV10": 3.33, "HSE06": 4.08}}}, "across the cation planes": {"motion": "The threefold oxygens go on through a plane of cations, by the Pbcm structure. That moves charge the opposite way to the other two routes.", "barrier_meV_per_formula_unit": {"r²SCAN+rVV10": 105.6, "r²SCAN": 114.9, "PBEsol": 107.8, "LDA": 104.4, "HSE06": 133.0}, "polarisation_uC_per_cm2": {"r²SCAN+rVV10": 61.4, "r²SCAN": 63.6, "PBEsol": 61.8, "LDA": 61.2}, "steepest_slope_as_a_field_there_and_back_MV_per_cm": {"r²SCAN+rVV10": [12.1, 13.3], "r²SCAN": [13.7, 14.4], "PBEsol": [12.9, 14.2], "LDA": [12.6, 14.0]}, "reversed_state's_energy_meV_per_formula_unit": {"r²SCAN+rVV10": 0.8, "r²SCAN": 1.1, "PBEsol": 0.8, "LDA": 0.4}, "r²SCAN+rVV10": {"anions'_mean_travel_against_the_cations_A": 0.669, "effective_charge_of_an_anion_over_that_travel_e": -2.08, "images": {"charge_switched_uC_per_cm2": [0.0, 7.6, 17.9, 31.2, 46.7, 63.7, 78.8, 92.5, 104.9, 115.2, 122.8], "energy_meV_per_formula_unit": [0.0, 5.4, 25.7, 60.1, 92.3, 105.4, 93.3, 62.0, 27.1, 6.1, 0.8], "largest_force_left_eV_per_A": 0.05}}, "top": {"r²SCAN+rVV10": {"a_b_c_A": [5.327, 4.973, 5.104], "volume_per_cation_site_A3": 33.8, "by_element": {"Pb": {"coordination": 5.1, "bond_A": 2.401, "bader_charge_e": 1.35}, "Zr": {"coordination": 6.0, "bond_A": 2.123, "bader_charge_e": 2.66}, "O": {"coordination": 3.0, "bond_A": 2.121, "bader_charge_e": -1.33}}, "mean_anion_shifts_from_fluorite_A": {"tetragonal_along_a": 0.353, "polar_along_c": 0.618, "antipolar_along_c": 0.618}}, "gap_eV": {"r²SCAN+rVV10": 3.12, "HSE06": 3.86}}}}, "easiest_uniform_route": {"r²SCAN+rVV10": "with the layers changing roles", "r²SCAN": "with the layers changing roles", "HSE06": "with the layers changing roles"}, "lowest_free_path_found": {"search": "PET-MAD relaxed 8 paths, towards 2 reversed states. The one that was kept, by its r²SCAN+rVV10 top, began as the route across the cation planes, taken by single rows of oxygen. It has 7 high summits in PET-MAD, of which r²SCAN+rVV10 refined 1.", "barrier_meV_per_formula_unit": {"r²SCAN+rVV10": 40.6, "r²SCAN": 45.5, "PBEsol": 40.5, "LDA": 38.4}, "PET-MAD": {"deepest_well_on_the_way_under_both_polar_states_meV_per_formula_unit": 6}, "r²SCAN+rVV10": {"barrier_eV_per_cell": 1.3, "barrier_over_the_lowest_uniform_one": 0.82, "rows_of_oxygen_at_the_top": {"under a fifth of the way": 6, "on their way": 2, "over four fifths of the way": 0}}, "top": {"r²SCAN+rVV10": {"a_b_c_A": [5.307, 5.012, 5.148], "volume_per_cation_site_A3": 34.23, "by_element": {"Pb": {"coordination": 5.3, "bond_A": 2.419, "bader_charge_e": 1.35}, "Zr": {"coordination": 6.4, "bond_A": 2.135, "bader_charge_e": 2.67}, "O": {"coordination": 3.2, "bond_A": 2.139, "bader_charge_e": -1.34}}, "mean_anion_shifts_from_fluorite_A": {"tetragonal_along_a": 0.362, "polar_along_c": 0.408, "antipolar_along_c": 0.418}}, "gap_eV": {"r²SCAN+rVV10": 3.18, "HSE06": 3.9}}}, "changes": {"from": "ZrO2, stress-free", "the barrier to uniform reversal with the layers changing roles, in meV per formula unit": "Not compared, as the two cases' bands pass by different structures halfway.", "the barrier to uniform reversal across the cation planes, in meV per formula unit": {"r²SCAN+rVV10": -23.5, "r²SCAN": -27.5, "PBEsol": -27.0, "LDA": -26.3, "HSE06": -30.8, "methods_agree_on_the_sign": "yes"}, "the barrier on the lowest free path found, in meV per formula unit": {"r²SCAN+rVV10": -1.6, "r²SCAN": 4.7, "PBEsol": -1.1, "LDA": 0.1, "methods_agree_on_the_sign": "too close to tell", "note": "The two paths lead to different reversed states, by different routes, which the methods can rank differently. The two paths differ in kind, as only one has its rows in step at its top."}, "the polarisation that reverses across the cation planes, in μC/cm²": {"r²SCAN+rVV10": -5.1, "r²SCAN": -4.2, "PBEsol": -4.4, "LDA": -4.9, "methods_agree_on_the_sign": "yes"}}, "r²SCAN+rVV10_structure_at_the_top_with_the_layers_changing_roles": {"cell_A": [[10.512, 0.0, 0.0], [0.0, 10.289, 0.0], [0.0, 0.0, 10.306]], "fractional_positions": {"Pb": "0.9896 0.9920 0.0136; 0.2589 0.4942 0.2719; 0.4938 0.4960 0.5124", "Zr": "0.0069 0.0097 0.5257; 0.9854 0.2590 0.2807; 0.9890 0.2742 0.7841; 0.0171 0.4960 0.0376; 0.0126 0.4929 0.5215; 0.9805 0.7555 0.2880; 0.0092 0.7393 0.7546; 0.2211 0.9776 0.2704; 0.2410 0.9957 0.7754; 0.2389 0.2283 0.0053; 0.2556 0.2609 0.5408; 0.2375 0.5048 0.7867; 0.2680 0.7582 0.0311; 0.2561 0.7700 0.5318; 0.5156 0.0039 0.0245; 0.5091 0.0038 0.5366; 0.5143 0.2367 0.2621; 0.4904 0.2706 0.7857; 0.5125 0.5210 0.0128; 0.4845 0.7746 0.2833; 0.4899 0.7541 0.7658; 0.7390 0.9944 0.2885; 0.7431 0.0201 0.7704; 0.7580 0.2666 0.0306; 0.7617 0.2697 0.5319; 0.7314 0.5033 0.2790; 0.7434 0.5102 0.7759; 0.7623 0.7532 0.0313; 0.7598 0.7662 0.5406", "O": "0.1613 0.0892 0.1167; 0.0905 0.1078 0.3682; 0.1733 0.1059 0.6155; 0.1036 0.1295 0.8686; 0.1072 0.3481 0.1461; 0.1294 0.3584 0.4167; 0.1079 0.3766 0.6572; 0.1398 0.3702 0.9017; 0.1799 0.5948 0.0954; 0.0782 0.6038 0.3683; 0.1520 0.6276 0.6363; 0.0780 0.5989 0.8690; 0.1210 0.8412 0.1613; 0.1232 0.8647 0.4050; 0.1079 0.8800 0.6463; 0.1597 0.8511 0.8844; 0.4073 0.1594 0.1135; 0.3598 0.2446 0.3753; 0.4255 0.1556 0.6227; 0.3451 0.1355 0.8668; 0.3470 0.3798 0.6765; 0.3883 0.3803 0.9317; 0.4263 0.6581 0.1236; 0.3298 0.6858 0.3746; 0.3937 0.6551 0.6345; 0.3506 0.6342 0.8837; 0.3613 0.8980 0.1486; 0.3745 0.9271 0.4028; 0.3623 0.8960 0.6515; 0.4128 0.8825 0.9017; 0.6573 0.1272 0.1394; 0.5800 0.0920 0.3716; 0.6726 0.1089 0.6112; 0.5913 0.1284 0.8787; 0.5865 0.3823 0.1452; 0.6462 0.3517 0.3873; 0.6215 0.3622 0.6598; 0.6423 0.3892 0.9005; 0.6794 0.6020 0.1077; 0.5771 0.6118 0.3392; 0.6569 0.6219 0.6285; 0.6010 0.6360 0.8773; 0.6056 0.8760 0.1524; 0.6333 0.8604 0.4092; 0.6116 0.8773 0.6619; 0.6840 0.9033 0.9184; 0.9039 0.1567 0.1288; 0.8371 0.1434 0.3833; 0.9202 0.1556 0.6304; 0.8382 0.1606 0.8747; 0.8533 0.3945 0.1534; 0.8858 0.3924 0.4027; 0.8629 0.3998 0.6530; 0.8894 0.4040 0.9035; 0.9265 0.6515 0.1193; 0.8217 0.6536 0.3733; 0.9114 0.6493 0.6101; 0.8424 0.6798 0.8614; 0.8478 0.8763 0.1705; 0.8816 0.8928 0.4173; 0.8653 0.8914 0.6770"}}, "notes_on_the_results": {"doubts": ["In PBEsol, the reversed state of the route with the layers changing roles relaxed to a structure nearer to the tetragonal phase. It ended 0.42 Å rms from the pure tetragonal phase, with 7 atoms over 0.7 Å from its sites, and 21% of the way to the polar phase.", "In LDA, the reversed state of the route with the layers changing roles relaxed to a structure nearer to the tetragonal phase. It ended 0.41 Å rms from the pure tetragonal phase, with 5 atoms over 0.7 Å from its sites, and 21% of the way to the polar phase."]}, "run_times": ["tighter r²SCAN+rVV10 relaxations of the phases in our DFT code, 12 runs (93 atoms): 73 to 1,052 s each on 8 vCPUs (AMD EPYC, Intel Xeon).", "one route's r²SCAN+rVV10 relaxations and elastic bands in our DFT code, with starts and steps from PET-MAD, 3 runs (93 atoms): 1,320 to 1,501 s each on 8 vCPUs (AMD EPYC, Intel Xeon).", "a search for paths with PET-MAD, and its r²SCAN+rVV10 saddles in our DFT code, 2 runs (93 atoms): 846 to 1,304 s each on 16 vCPUs (Intel Xeon 6975P-C).", "r²SCAN+rVV10 single points in our DFT code, with a search for lower electronic states and Bader charges (93 atoms): 980 s on 16 vCPUs (Intel Xeon).", "the phases, bands and saddle relaxed again in r²SCAN, in our DFT code, with steps from PET-MAD (93 atoms): 1,851 s on 8 vCPUs (Intel Xeon).", "tighter r²SCAN relaxations of the phases in our DFT code (93 atoms): 258 s on 8 vCPUs (Intel Xeon).", "r²SCAN single points in our DFT code, with a search for lower electronic states (93 atoms): 383 s on 16 vCPUs (Intel Xeon).", "the phases, bands and saddle relaxed again in PBEsol, in our DFT code, with steps from PET-MAD (93 atoms): 823 s on 8 vCPUs (Intel Xeon).", "tighter PBEsol relaxations of the phases in our DFT code (93 atoms): 445 s on 8 vCPUs (Intel Xeon).", "PBEsol single points in our DFT code, with a search for lower electronic states (93 atoms): 87 s on 16 vCPUs (Intel Xeon).", "the phases, bands and saddle relaxed again in LDA, in our DFT code, with steps from PET-MAD (93 atoms): 1,070 s on 8 vCPUs (Intel Xeon).", "tighter LDA relaxations of the phases in our DFT code (93 atoms): 374 s on 8 vCPUs (Intel Xeon).", "LDA single points in our DFT code, with a search for lower electronic states (93 atoms): 74 s on 16 vCPUs (Intel Xeon).", "HSE06 single points in our DFT code, with a search for lower electronic states (93 atoms): 1,450 s on 16 vCPUs (AMD EPYC).", "r²SCAN+rVV10 single points in our DFT code, with a search for lower electronic states and Berry phases (93 atoms): 923 s on 16 vCPUs (Intel Xeon 6975P-C).", "r²SCAN single points in our DFT code, with a search for lower electronic states and Berry phases (93 atoms): 706 s on 16 vCPUs (Intel Xeon).", "PBEsol single points in our DFT code, with a search for lower electronic states and Berry phases (93 atoms): 103 s on 16 vCPUs (Intel Xeon).", "LDA single points in our DFT code, with a search for lower electronic states and Berry phases (93 atoms): 84 s on 16 vCPUs (Intel Xeon).", "r²SCAN+rVV10 single points in our DFT code, with a search for lower electronic states, 2 runs (93 atoms): 121 to 303 s each on 16 vCPUs (Intel Xeon).", "HSE06 single points in our DFT code, with a search for lower electronic states (93 atoms): 12 s on one H100."]}